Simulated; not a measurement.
{"series": "A metal's adatom takes a ligand from the terrace and desorbs (the metal and its face: Re on Re(0001); the atoms of that element that it already has: 1; its other ligands, which are O atoms: 0; the atoms of that element on the cell's terrace: 1)", "what_changes": "the element that it takes", "about": "These values are gathered from the members' own records, and the series may have further members that aren't given here. A pair of members is compared in the methods that have both. The methods disagree on it if two put it in opposite orders, each by more than any stated margin, and it's otherwise too close to tell if one is within that margin. Signs are counted likewise. A percentage is null where the mean size is within the margin. Agreement between methods doesn't show that they're right.", "quantities": [{"quantity": "the barrier to the ligand's uptake, from the lowest earlier minimum, in eV", "methods_and_checks": ["Plane-wave PAW DFT on slabs in the DFT code, with no zero-point terms. A learned potential proposed the structures, r²SCAN+rVV10 converged them, and any other method is a single point on those. This sort of step hasn't been checked against measurements. In a related check of 14 measured bonds of H, O, Cl and I atoms to metals, r²SCAN+rVV10 overbound by a mean 12% (28% in the four with a halogen), where RPBE erred by 5%. RPBE has no dispersion term, so can put a state that dispersion binds, as it does a large adsorbed molecule, far too high. The methods' agreement is therefore also counted without it. Each member's path starts from just one arrangement. So a difference of several tenths of an eV, or as much as a barrier itself, may only reflect the side from which the ligand comes, or a missed path."], "members": [{"member": "O", "note": "Its own record lists a doubt. It counts from a form of the surface 0.12 eV below the prepared one. The barrier counts from before a move of 2.7 Å to the path's start, whose own saddle wasn't located. Its path ends 0.51 eV above the lowest adsorbed product found. ", "r²SCAN+rVV10": 0.81, "rev-vdW-DF2": 0.73, "RPBE": 0.79}, {"member": "F", "note": "Its own record lists a doubt. The barrier counts from before a move of 1.3 Å to the path's start, whose own saddle wasn't located. ", "r²SCAN+rVV10": 0.72, "rev-vdW-DF2": 0.58, "RPBE": 0.51}, {"member": "Cl", "note": "Its own record lists a doubt.", "r²SCAN+rVV10": 0.77, "rev-vdW-DF2": 0.71, "RPBE": 0.7}, {"member": "Br", "note": "Its own record lists a doubt. The barrier counts from before a move of 2.3 Å to the path's start, whose own saddle wasn't located. ", "r²SCAN+rVV10": 0.79, "rev-vdW-DF2": 0.7, "RPBE": 0.92}], "agreement": {"margin": 0.03, "all methods but RPBE": {"on_each_member's_sign": {"agree": 4, "disagree": 0}, "on_each_pair's_order": {"agree": 3, "disagree": 0, "too_close_to_tell": 3}}, "all methods": {"on_each_member's_sign": {"agree": 4, "disagree": 0}, "on_each_pair's_order": {"agree": 3, "disagree": 0, "too_close_to_tell": 3}}, "rev-vdW-DF2 against r²SCAN+rVV10": {"on_each_member's_sign": {"agree": 4, "disagree": 0}, "on_each_pair's_order": {"agree": 3, "disagree": 0, "too_close_to_tell": 3}, "mean_difference": -0.0925, "mean_absolute_difference_as_percent_of_the_mean_size": 12.0, "mean_absolute_difference_in_changes_between_members_as_percent_of_their_mean_size": 86.2}, "RPBE against r²SCAN+rVV10": {"on_each_member's_sign": {"agree": 4, "disagree": 0}, "on_each_pair's_order": {"agree": 4, "disagree": 0, "too_close_to_tell": 2}, "mean_difference": -0.0425, "mean_absolute_difference_as_percent_of_the_mean_size": 13.9, "mean_absolute_difference_in_changes_between_members_as_percent_of_their_mean_size": 369.0}}}, {"quantity": "the reaction energy of the ligand's uptake, to the lowest adsorbed product found, in eV", "methods_and_checks": ["Plane-wave PAW DFT on slabs in the DFT code, with no zero-point terms. A learned potential proposed the structures, r²SCAN+rVV10 converged them, and any other method is a single point on those. This sort of step hasn't been checked against measurements. In a related check of 14 measured bonds of H, O, Cl and I atoms to metals, r²SCAN+rVV10 overbound by a mean 12% (28% in the four with a halogen), where RPBE erred by 5%. RPBE has no dispersion term, so can put a state that dispersion binds, as it does a large adsorbed molecule, far too high. The methods' agreement is therefore also counted without it."], "members": [{"member": "O", "note": "Its own record lists a doubt. It counts from a form of the surface 0.12 eV below the prepared one.", "r²SCAN+rVV10": -0.06, "rev-vdW-DF2": -0.09, "RPBE": -0.05}, {"member": "F", "note": "Its own record lists a doubt.", "r²SCAN+rVV10": -0.02, "rev-vdW-DF2": -0.13, "RPBE": -0.22}, {"member": "Cl", "note": "Its own record lists a doubt.", "r²SCAN+rVV10": 0.27, "rev-vdW-DF2": 0.19, "RPBE": 0.31}, {"member": "Br", "note": "Its own record lists a doubt.", "r²SCAN+rVV10": 0.26, "rev-vdW-DF2": 0.2, "RPBE": 0.33}], "agreement": {"margin": 0.03, "all methods but RPBE": {"on_each_member's_sign": {"agree": 3, "disagree": 0, "too_close_to_tell": 1}, "on_each_pair's_order": {"agree": 4, "disagree": 1, "too_close_to_tell": 1}}, "all methods": {"on_each_member's_sign": {"agree": 3, "disagree": 0, "too_close_to_tell": 1}, "on_each_pair's_order": {"agree": 4, "disagree": 1, "too_close_to_tell": 1}}, "rev-vdW-DF2 against r²SCAN+rVV10": {"on_each_member's_sign": {"agree": 3, "disagree": 0, "too_close_to_tell": 1}, "on_each_pair's_order": {"agree": 4, "disagree": 1, "too_close_to_tell": 1}, "mean_difference": -0.07, "mean_absolute_difference_as_percent_of_the_mean_size": 45.9, "mean_absolute_difference_in_changes_between_members_as_percent_of_their_mean_size": 20.5}, "RPBE against r²SCAN+rVV10": {"on_each_member's_sign": {"agree": 3, "disagree": 0, "too_close_to_tell": 1}, "on_each_pair's_order": {"agree": 4, "disagree": 1, "too_close_to_tell": 1}, "mean_difference": -0.02, "mean_absolute_difference_as_percent_of_the_mean_size": 52.5, "mean_absolute_difference_in_changes_between_members_as_percent_of_their_mean_size": 66.1}}}, {"quantity": "the desorption energy of the lowest adsorbed product found, in eV", "methods_and_checks": ["Plane-wave PAW DFT on slabs in the DFT code, with no zero-point terms. A learned potential proposed the structures, r²SCAN+rVV10 converged them, and any other method is a single point on those. This sort of step hasn't been checked against measurements. In a related check of 14 measured bonds of H, O, Cl and I atoms to metals, r²SCAN+rVV10 overbound by a mean 12% (28% in the four with a halogen), where RPBE erred by 5%. RPBE has no dispersion term, so can put a state that dispersion binds, as it does a large adsorbed molecule, far too high. The methods' agreement is therefore also counted without it."], "members": [{"member": "O", "note": "Its own record lists a doubt.", "r²SCAN+rVV10": 5.98, "rev-vdW-DF2": 5.81, "RPBE": 4.52}, {"member": "F", "note": "Its own record lists a doubt.", "r²SCAN+rVV10": 5.68, "rev-vdW-DF2": 5.9, "RPBE": 4.66}, {"member": "Cl", "note": "Its own record lists a doubt.", "r²SCAN+rVV10": 5.89, "rev-vdW-DF2": 6.16, "RPBE": 4.48}, {"member": "Br", "note": "Its own record lists a doubt.", "r²SCAN+rVV10": 6.07, "rev-vdW-DF2": 6.32, "RPBE": 4.59}], "agreement": {"margin": 0.03, "all methods but RPBE": {"on_each_member's_sign": {"agree": 4, "disagree": 0}, "on_each_pair's_order": {"agree": 4, "disagree": 2}}, "all methods": {"on_each_member's_sign": {"agree": 4, "disagree": 0}, "on_each_pair's_order": {"agree": 2, "disagree": 4}}, "rev-vdW-DF2 against r²SCAN+rVV10": {"on_each_member's_sign": {"agree": 4, "disagree": 0}, "on_each_pair's_order": {"agree": 4, "disagree": 2}, "mean_difference": 0.143, "mean_absolute_difference_as_percent_of_the_mean_size": 3.9, "mean_absolute_difference_in_changes_between_members_as_percent_of_their_mean_size": 107.1}, "RPBE against r²SCAN+rVV10": {"on_each_member's_sign": {"agree": 4, "disagree": 0}, "on_each_pair's_order": {"agree": 3, "disagree": 3}, "mean_difference": -1.34, "mean_absolute_difference_as_percent_of_the_mean_size": 22.7, "mean_absolute_difference_in_changes_between_members_as_percent_of_their_mean_size": 113.5}}}, {"quantity": "the reaction energy, to the product in the gas, in eV", "methods_and_checks": ["Plane-wave PAW DFT on slabs in the DFT code, with no zero-point terms. A learned potential proposed the structures, r²SCAN+rVV10 converged them, and any other method is a single point on those. This sort of step hasn't been checked against measurements. In a related check of 14 measured bonds of H, O, Cl and I atoms to metals, r²SCAN+rVV10 overbound by a mean 12% (28% in the four with a halogen), where RPBE erred by 5%. RPBE has no dispersion term, so can put a state that dispersion binds, as it does a large adsorbed molecule, far too high. The methods' agreement is therefore also counted without it."], "members": [{"member": "O", "note": "Its own record lists a doubt. It counts from a form of the surface 0.12 eV below the prepared one.", "r²SCAN+rVV10": 5.93, "rev-vdW-DF2": 5.72, "RPBE": 4.48}, {"member": "F", "note": "Its own record lists a doubt.", "r²SCAN+rVV10": 5.66, "rev-vdW-DF2": 5.77, "RPBE": 4.44}, {"member": "Cl", "note": "Its own record lists a doubt.", "r²SCAN+rVV10": 6.16, "rev-vdW-DF2": 6.35, "RPBE": 4.79}, {"member": "Br", "note": "Its own record lists a doubt.", "r²SCAN+rVV10": 6.33, "rev-vdW-DF2": 6.52, "RPBE": 4.92}], "agreement": {"margin": 0.03, "all methods but RPBE": {"on_each_member's_sign": {"agree": 4, "disagree": 0}, "on_each_pair's_order": {"agree": 5, "disagree": 1}}, "all methods": {"on_each_member's_sign": {"agree": 4, "disagree": 0}, "on_each_pair's_order": {"agree": 5, "disagree": 1}}, "rev-vdW-DF2 against r²SCAN+rVV10": {"on_each_member's_sign": {"agree": 4, "disagree": 0}, "on_each_pair's_order": {"agree": 5, "disagree": 1}, "mean_difference": 0.07, "mean_absolute_difference_as_percent_of_the_mean_size": 2.9, "mean_absolute_difference_in_changes_between_members_as_percent_of_their_mean_size": 57.1}, "RPBE against r²SCAN+rVV10": {"on_each_member's_sign": {"agree": 4, "disagree": 0}, "on_each_pair's_order": {"agree": 6, "disagree": 0}, "mean_difference": -1.36, "mean_absolute_difference_as_percent_of_the_mean_size": 22.6, "mean_absolute_difference_in_changes_between_members_as_percent_of_their_mean_size": 32.6}}}]}